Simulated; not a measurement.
{"formula": "Sr4Ag2Au5", "space_group": "P2/m", "property": "plasma frequency and Fermi velocity", "method": {"name": "r²SCAN", "program": "The DFT code and BoltzTraP2 26.3.1", "known_error": "In our tests on 28 metals, its plasma frequencies missed the measured ones by 13% in the median and were mostly too high, most of all in the magnets Fe and FeSn, at 1.7 and 2.6 times the measured."}, "notes": ["BoltzTraP2 interpolated the bands from 3968 irreducible k-points. The sums over the Fermi surface are at 300 K, without spin–orbit coupling. The plasma frequency is Drude's, unscreened. All electrons are taken to have one mean free path λ, which isn't calculated. Correlations that make electrons heavier are left out."], "structure": {"cell": {"a": 7.765, "b": 4.181, "c": 8.997, "beta": 92.21}, "sites": [["Sr", "2m", 0.2297, 0, 0.3641], ["Sr", "2m", 0.2671, 0, 0.8679], ["Ag", "2n", 0.4303, 0.5, 0.6321], ["Au", "1b", 0, 0.5, 0], ["Au", "2n", 0.0806, 0.5, 0.6416], ["Au", "2n", 0.3646, 0.5, 0.115]], "relaxed_in": "r²SCAN", "starting_structure": "a calculated one from the Alexandria database"}, "values": {"plasma_frequency_eV": 3.9, "rms_fermi_velocity_1e5_m_per_s": 6.96, "resistivity_times_mean_free_path_1e-16_ohm_m2": 24.3, "lowest_plasma_frequency_eV": 3.57, "highest_plasma_frequency_eV": 4.37, "resistivity_times_mean_free_path_along_best_axis_1e-16_ohm_m2": 20.0, "resistivity_times_mean_free_path_along_worst_axis_1e-16_ohm_m2": 27.4}, "ground_state": {"method": "r²SCAN", "program": "dft", "energy_above_hull_meV_per_atom": 57, "magnetic_order": "none"}, "notes_on_the_results": {"notes": ["The plasma frequency is 4.37 eV at 21° from [101], 3.70 along b and 3.57 at 13° from [10−1], with a root mean square of 3.90. On their own k-mesh, these sums have 0.32 states per eV and atom at the Fermi level.", "The resistivity times λ is 20.0 × 10⁻¹⁶ Ω m² at 15° from [101], 27.0 at 6° from [10−1] and 27.4 along b, with a harmonic mean of 24.3."]}, "run_times": {"this_property": ["r²SCAN single point with band energies, 14 runs (11 atoms, 168 k-points): from 17 s (bands at 80 k-points) to 65 s (bands at 203 k-points) on 16 vCPUs (AMD EPYC), summing to 7.5 min.", "BoltzTraP2, band interpolation and Boltzmann transport, 4 runs (11 atoms): from 6 s (5 bands, 80 irreducible k-points) to 13 s (6 bands, 1,440 irreducible k-points) on 4 vCPUs (AMD EPYC), summing to 34 s.", "BoltzTraP2, band interpolation and Boltzmann transport (11 atoms, 6 bands, 3,968 irreducible k-points): 41 s on 32 vCPUs (AMD EPYC).", "Together these used 2.4 vCPU-hours."]}}